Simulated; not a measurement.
{"formula": "RuRh9Pt2", "space_group": "P4/mmm", "property": "Mössbauer parameters", "of": {"nucleus": "99Ru"}, "method": {"name": "r²SCAN", "program": "dft", "known_error": "In our tests its isomer shifts missed 11 measured ones by 0.06 mm/s on average, of a range of 1.9."}, "notes": ["The parameters are for atoms at rest. Velocities are for the γ ray of 89.4 keV. The coupling is eQVzz, for the excited level's tabulated quadrupole moment Q of +231 mb (Stone, IAEA, INDC(NDS)-0833, 2021).", "The isomer shift is against Ru metal, from the density at the nucleus by a straight line that is fitted to the measured shifts of 11 sites. Four of those are complex ions, which we calculated in salts of our own choice. We haven't compared this nucleus's calculated couplings with measured ones.", "Spin–orbit coupling is left out, which can move the gradients at and beside Pt. In our tests it moved some heavy elements' by next to nothing, and Bi's in Bi₂Se₃ by over half."], "values": {"sites": {"Ru": {"isomer_shift_mm_per_s": -0.07, "quadrupole_coupling_mm_per_s": -0.06, "Vzz_1e21_V_per_m2": -0.78, "asymmetry": 0, "Vzz_axis": "along c"}}}, "structure": {"cell": {"a": 3.817, "c": 11.492}, "sites": [["Ru", "1a", 0, 0, 0], ["Rh", "1c", 0.5, 0.5, 0], ["Rh", "2e", 0, 0.5, 0.5], ["Rh", "2h", 0.5, 0.5, 0.3305], ["Rh", "4i", 0, 0.5, 0.1621], ["Pt", "2g", 0, 0, 0.3344]], "relaxed_in": "r²SCAN", "starting_structure": "a calculated one from the Alexandria database"}, "ground_state": {"method": "r²SCAN", "program": "dft", "energy_above_hull_meV_per_atom": 7, "magnetic_order": "none"}, "notes_on_the_results": {"notes": ["By Löwdin's projections, Ru's d orbitals hold 7.15 electrons, and dxy + dx²−y² − (dxz + dyz)/2 − dz² is 0.00, with z along the axis of Vzz. These counts move charge from anions to cations, so they compare only between sites with like neighbours, and to about 0.03 electron. A positive imbalance makes Vzz more positive, but uneven p orbitals, which aren't counted, often outweigh it."]}, "run_times": {"this_property": ["r²SCAN single point with electric field gradients (12 atoms, 1,152 k-points): 18 s on 16 vCPUs (Intel Xeon).", "r²SCAN single point with electric field gradients (12 atoms, 486 k-points): 23 s on 4 vCPUs (AMD EPYC).", "r²SCAN single point (12 atoms, 486 k-points): 47 s on 4 vCPUs (Intel Xeon).", "Together these used 9.5 vCPU-minutes."]}}